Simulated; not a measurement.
{"formula": "Ca5MnO6", "space_group": "C2/m", "property": "effective masses", "method": {"name": "r²SCAN+U without spin–orbit coupling or phonons, as the bare bands' conductivity masses, averaged over each edge's carriers at 300 K", "program": "The DFT code and BoltzTraP2 26.3.1"}, "notes": ["A carrier's mass is the harmonic mean over directions.", "The distance to the next band is the least at one k-point, among the states within 0.1 eV of the edge.", "The moments are held in their order, which a real crystal may have lost at 300 K. Another order, even of nearly the same energy, can halve or double a heavy mass.", "Values are capped at 50 mₑ. A heavier mass is only rough, and the interpolation's noise can make it far too light.", "These masses can depend strongly on the U, and with the same U two codes differed by a quarter in one of our tests. Real carriers in such a crystal may hop as small polarons, which are left out.", "The remaining notes are on the crystal's structure and ground state.", "In our tests on oxides of divalent Mn or Ni, the gap in r²SCAN with a U was mostly too narrow, by up to 1.8 eV.", "r²SCAN+U can choose the wrong magnetic order, or give one to a crystal that really has none."], "caution": "Some of these results are doubtful; see the notes after them.", "structure": {"cell": {"a": 5.801, "b": 10.053, "c": 5.796, "beta": 109.44}, "sites": [["Ca", "2a", 0, 0, 0], ["Ca", "4g", 0, 0.3353, 0], ["Ca", "4h", 0, 0.167, 0.5], ["Mn", "2d", 0, 0.5, 0.5], ["O", "4i", 0.2557, 0, 0.745], ["O", "8j", 0.2459, 0.3367, 0.7474]], "relaxed_in": "r²SCAN+U (U = 1.7 eV on Mn)", "starting_structure": "a calculated one from the Alexandria database"}, "values": {"electron_mass_mₑ": 0.75, "electron_masses_by_direction_mₑ": {"along b": 0.69, "at 5° from a": 0.7, "at 5° from the normal to the ab plane": 0.88}, "electron_density_of_states_mass_mₑ": 1.6, "effective_density_of_conduction_states_at_300_K_per_cm3": 5.1e+19, "distance_to_the_next_conduction_band_of_its_spin_eV": 0.65, "hole_mass_mₑ": "over 50", "hole_masses_by_direction_mₑ": {"along a": "over 50", "along b": "over 50", "normal to the ab plane": "over 50"}, "hole_density_of_states_mass_mₑ": 26, "effective_density_of_valence_states_at_300_K_per_cm3": 3.4e+21, "distance_to_the_next_valence_band_of_its_spin_eV": 0.0}, "ground_state": {"method": "r²SCAN+U", "program": "dft", "energy_above_hull_meV_per_atom": 15, "magnetic_order": "antiferromagnetic", "kind_of_order_is_decided_in_this_method": false}, "notes_on_the_results": {"notes": ["Holes: 51 mₑ along a, 71 along b and 170 normal to the ab plane, with a harmonic mean of 76. Their density-of-states mass, with all bands and valleys, is 26.1 mₑ. At the edge's own wavevector, the next band of its spin lies 0.02 eV lower. Among the states within 0.1 eV of the edge, that vertical distance falls to zero.", "The magnetic cell is twice as large as the crystal's primitive cell. That folds the bands, so the next band can be the same one, brought from another wavevector.", "The remaining notes are on the crystal's structure and ground state.", "The magnetic order is undecided, since the lowest states are too close to rank with confidence.", "The gap depends on the order: in r²SCAN+U and on the same k-points, another state, with a net moment of 5.0 μB per formula unit, has a gap that is 0.36 eV narrower."], "on_the_method": {"known_error": "We have no test on magnets or on bands as narrow as its holes', whose masses depend strongly on the functional and the U, and whose real carriers often hop as small polarons."}}, "run_times": {"this_property": ["r²SCAN+U single point with band energies, 6 runs (24 atoms, 147 k-points, spin-polarised): from 33 s (bands at 27 k-points) to 1.9 min (bands at 320 k-points) on 16 vCPUs (AMD EPYC), summing to 6.8 min.", "BoltzTraP2, band interpolation and Boltzmann transport (24 atoms, 10 bands, 580 irreducible k-points): 22 s on 4 vCPUs (AMD EPYC).", "Together these used 1.8 vCPU-hours."]}}